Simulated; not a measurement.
{"formula": "NaAg2InF8", "space_group": "I422", "property": "effective masses", "method": {"name": "r²SCAN without spin–orbit coupling or phonons, as the bare bands' conductivity masses, averaged over each edge's carriers at 300 K", "program": "The DFT code and BoltzTraP2 26.3.1"}, "notes": ["A carrier's mass is the harmonic mean over directions.", "The distance to the next band is the least at one k-point, among the states within 0.1 eV of the edge.", "Spin–orbit coupling on its heavy atoms can change the masses markedly.", "The moments are held in their order, which a real crystal may have lost at 300 K. Another order, even of nearly the same energy, can halve or double a heavy mass.", "Values are capped at 50 mₑ. A heavier mass is only rough, and the interpolation's noise can make it far too light.", "The remaining notes are on the crystal's structure and ground state.", "r²SCAN can choose the wrong magnetic order, or give one to a crystal that really has none."], "caution": "Some of these results are doubtful; see the notes after them.", "structure": {"cell": {"a": 5.394, "c": 10.651}, "sites": [["Na", "2a", 0, 0, 0], ["Ag", "4d", 0, 0.5, 0.25], ["In", "2b", 0, 0, 0.5], ["F", "16k", 0.1841, 0.2868, 0.6139]], "relaxed_in": "r²SCAN", "starting_structure": "a calculated one, made by putting other elements into a structure from the Materials Project or the Crystallography Open Database and relaxing it with the learned potential PET-OMat"}, "values": {"electron_mass_mₑ": 36, "electron_masses_by_direction_mₑ": {"in the ab plane": 42, "along c": 28}, "electron_density_of_states_mass_mₑ": 33, "effective_density_of_conduction_states_at_300_K_per_cm3": 4.8e+21, "distance_to_the_next_conduction_band_of_its_spin_eV": 0.0, "hole_mass_mₑ": "over 50", "hole_masses_by_direction_mₑ": {"in the ab plane": "over 50", "along c": 34}, "hole_density_of_states_mass_mₑ": 36, "effective_density_of_valence_states_at_300_K_per_cm3": 5.5e+21, "distance_to_the_next_valence_band_of_its_spin_eV": 0.0}, "ground_state": {"method": "r²SCAN", "program": "dft", "energy_above_hull_meV_per_atom": 6, "magnetic_order": "antiferromagnetic"}, "notes_on_the_results": {"notes": ["Holes: 100 mₑ in the ab plane and 34.2 along c, with a harmonic mean of 62. Their density-of-states mass, with all bands and valleys, is 36.3 mₑ. At the edge's own wavevector, the next band of its spin lies 0.03 eV lower. Among the states within 0.1 eV of the edge, that vertical distance falls to zero.", "The gap of these bands, 1.38 eV, is well under HSE06's, 3.15, so their edges may be other states than the real ones, or have other shapes.", "The magnetic cell is twice as large as the crystal's primitive cell. That folds the bands, so the next band can be the same one, brought from another wavevector.", "The remaining notes are on the crystal's structure and ground state.", "Without a U, the gap in r²SCAN of a compound with moments on an open d shell can be several times too narrow."], "on_the_method": {"known_error": "We have no test on magnets or on bands as narrow as its electrons' and holes', whose masses depend strongly on the functional, and whose real carriers often hop as small polarons."}}, "run_times": {"this_property": ["r²SCAN single point with band energies, 5 runs (24 atoms, 128 k-points, spin-polarised): from 16 s (bands at 2 k-points) to 3.3 min (bands at 320 k-points) on 16 vCPUs (Intel Xeon), summing to 7.9 min.", "BoltzTraP2, band interpolation and Boltzmann transport (24 atoms, 12 bands, 85 irreducible k-points): 4 s on 4 vCPUs (AMD EPYC).", "Together these used 2.1 vCPU-hours."]}}